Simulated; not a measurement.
{"material": "amorphous SiO₂/largely crystalline HfO₂ with an oxide layer of 50% Pm and 50% Zr, at 3.6×10¹⁴ cations/cm²", "family": "thinner and thicker dipole layers between amorphous silica and largely crystalline hafnia", "design": {"dopant": "Pm", "codopant": "Zr", "share": 50, "cations": 4}, "added_cations_1e14_per_cm2": {"Pm": 1.81, "Zr": 1.81}, "method": "Learned potentials made this structure. NEP89 quenched the two films, and PET-MAD relaxed them, and then, with every mass set to 25 u, melted the middle of the stack at 5000 K, held it at 3200 K for 4.5 ps, cooled it to 1400 K in 9 ps and then to 100 K, and relaxed it. r²SCAN in our DFT code at 500 eV (PAW, Γ point, dipole correction) then relaxed it for up to 12 steps, towards 0.12 eV/Å. Atoms tagged 0 stayed where the potentials put them, and those tagged 2 moved as one body. The undoped stacks' and crystalline oxides' values were calculated beforehand in our DFT code, with the same PAW files. A threshold shift is the vacuum step of a blank, which is the same stack with a layer of HfO₂, less this stack's. The learned potential is poor for open 4f shells, so it melted La in place of Pm, and only the DFT relaxation tells the two apart. There Pm is trivalent, with its 4f electrons held in the core, so their levels are left out of the gap. The blank's layer has as many cations as this one. What HSE06 adds to the blank is taken from a blank with eight. No cell was tested for whether bonds still join the silica to the hafnia.", "check_against_measurements": "At this dose the method failed its check. With La, Al and Y, mean shifts from the blank were 0.165 V off, where predicting no shift gives 0.166, though the three came out in the measured order. From the stack with no layer, which wasn't the check's zero, they were 0.05 V off. The measured values were interpolated or scaled from other doses, and the other elements and quantities are unchecked at this one. No measured shift was compared for Pm. No measured shift was compared for Zr.", "limits": "There is no silicon channel, gate metal or fixed charge, and the layer was put at the interface by hand. The potentials have no explicit long-range electrostatics. PET-MAD's energies favour large dipoles more than r²SCAN's do, so it probably exaggerates differences between layers. The slab's free faces can set its gap. The melt's height is fixed by an assumed volume for each oxide, which the added thickness mostly repeats.", "note": "This is one small glass. Its step scatters from glass to glass by 0.6 to 1.2 V, depending on the layer, so only the mean of many is a prediction. A state's shares are as our DFT code divides it among the atoms, and another division would give other shares.", "caution": "Some of these results are doubtful; see the notes after them.", "zero_of_the_shifts": "The blank only adds HfO₂ to HfO₂, which should shift nothing, yet its vacuum step lies 0.21 ± 0.05 V from that of the stack with no layer, for an unknown cause. So the zero of these shifts is unsure by about that much, and those from the blank were mostly more negative than the measured ones.", "threshold_shift_of_all_cells_V": {"mean": -0.258, "standard_error": 0.069, "cells": 127, "mean_from_the_stack_with_no_layer": -0.045}, "r2SCAN": {"vacuum_step_hafnia_less_silica_eV": -0.504, "slab_gap_eV": 4.017, "highest_filled_state_shares": {"Si": 0.0, "O": 0.95, "Hf": 0.04, "Zr": 0.0, "Pm": 0.0}, "lowest_empty_state_shares": {"Si": 0.0, "O": 0.42, "Hf": 0.53, "Zr": 0.04, "Pm": 0.01}, "threshold_shift_V": -0.83, "largest_force_left_eV_per_angstrom": 0.089, "dopants": {"Pm": {"effective_coordination_number": 4.4, "oxygen_bond_angstrom": 2.275, "share_of_its_oxygens_on_Si": 0.6, "share_of_its_oxygens_on_Hf": 0.4}, "Zr": {"effective_coordination_number": 4.58, "oxygen_bond_angstrom": 2.034, "share_of_its_oxygens_on_Si": 0.45, "share_of_its_oxygens_on_Hf": 0.64}}, "Si_O_Si_bridges": 42, "oxygens_on_one_Si": 12, "O_O_bonds": 0}, "structure_from_the_learned_potentials": {"cell_angstrom": [10.5, 10.5, 28.0], "elements": "Si O O Si Si O O O O Si O O O Si O Si O Si O O O O Si O Si Si Si Si O O Si O O O Si Si Si Si O O O O Si O O O Si O O O O O O O O Si O O O O O O O O O Si O Si O Si O Si O O O Hf O O Hf O Hf Hf Hf O O Hf Hf O Hf O O O Hf O Hf O O O O O Hf Hf O O Hf O Hf O O O O O O Hf Hf O O Hf O O O O O Hf O Hf O O O Hf O Hf O O O Hf Hf O O Hf O O O O O Zr Zr O O O O Pm O Pm O", "tags": "01111010111010101101110001110011001101001000010100111111110111100010000121221121212121122221121111212221221111211112212212112222221221121211212111111111111", "positions_angstrom": [[6.169, 8.598, 8.446], [0.918, 10.048, 11.529], [9.698, 3.034, 9.873], [9.916, 9.923, 10.947], [8.641, 0.805, 13.216], [3.147, 6.063, 6.687], [4.166, 5.757, 12.456], [7.966, 6.501, 5.944], [4.745, 8.017, 9.31], [7.5, 5.69, 11.544], [8.876, 2.117, 12.294], [3.481, 0.656, 8.107], [9.206, 0.659, 14.75], [1.668, 5.991, 7.377], [8.784, 5.188, 14.993], [1.436, 3.488, 6.078], [2.844, 7.574, 11.045], [2.025, 7.768, 15.101], [7.749, 8.847, 8.638], [3.11, 10.395, 13.29], [4.982, 1.278, 10.123], [2.799, 7.539, 13.706], [9.06, 3.06, 6.424], [9.16, 4.525, 7.068], [2.323, 1.757, 8.295], [9.574, 3.339, 11.472], [7.274, 5.09, 14.489], [0.846, 2.978, 13.68], [2.502, 4.258, 5.065], [5.231, 5.897, 5.287], [8.685, 7.726, 9.432], [8.751, 4.71, 11.567], [0.892, 1.212, 8.816], [1.892, 6.64, 8.857], [3.394, 7.051, 9.604], [1.911, 0.487, 12.41], [6.396, 6.218, 6.431], [3.713, 7.389, 12.404], [6.425, 4.864, 7.368], [9.197, 1.808, 7.457], [6.732, 3.576, 14.239], [5.918, 7.503, 7.287], [6.14, 3.351, 6.791], [2.119, 2.193, 6.742], [5.834, 2.175, 7.861], [3.002, 2.859, 9.284], [3.899, 4.96, 5.714], [5.07, 8.185, 12.346], [10.445, 3.09, 5.483], [4.702, 3.563, 6.042], [6.246, 4.939, 10.894], [2.59, 1.446, 11.33], [0.483, 3.603, 12.201], [10.454, 2.211, 17.167], [3.978, 5.531, 9.811], [3.746, 2.232, 10.596], [4.275, 3.422, 11.542], [9.302, 0.5, 9.888], [7.493, 2.953, 5.909], [8.274, 7.856, 14.804], [7.812, 6.996, 10.619], [9.857, 8.484, 10.221], [0.927, 1.336, 13.395], [9.209, 6.753, 8.275], [0.376, 6.528, 6.457], [5.028, 0.92, 8.525], [8.932, 9.985, 12.276], [9.854, 1.72, 8.94], [5.696, 10.062, 8.025], [9.309, 6.097, 6.827], [1.32, 4.409, 7.438], [4.662, 4.939, 11.126], [7.319, 10.293, 21.117], [6.693, 7.917, 17.474], [2.066, 2.558, 22.883], [5.57, 3.929, 21.408], [6.146, 4.325, 18.941], [10.224, 3.161, 14.795], [3.821, 6.513, 22.51], [2.185, 4.26, 19.123], [2.069, 3.928, 21.41], [3.54, 0.15, 15.236], [9.068, 9.18, 21.41], [4.882, 9.076, 15.359], [5.572, 5.368, 22.934], [10.293, 1.664, 19.11], [2.57, 5.768, 17.903], [7.318, 7.768, 20.926], [0.321, 6.514, 22.51], [0.316, 7.766, 20.926], [9.069, 7.809, 22.883], [5.508, 1.477, 18.801], [0.409, 8.626, 18.769], [5.571, 0.118, 22.933], [2.016, 2.973, 17.279], [0.874, 4.63, 16.891], [5.393, 9.367, 19.163], [9.123, 3.416, 19.173], [2.066, 7.808, 22.885], [8.969, 8.895, 19.312], [2.068, 9.178, 21.412], [7.321, 6.514, 22.509], [3.814, 7.766, 20.927], [3.03, 7.317, 16.316], [0.319, 1.265, 22.508], [0.319, 10.292, 21.12], [9.528, 3.965, 16.536], [4.537, 6.524, 18.136], [2.233, 9.312, 19.376], [2.274, 3.529, 14.104], [0.315, 2.516, 20.924], [7.654, 2.946, 16.792], [2.144, 1.697, 18.842], [0.253, 0.206, 16.074], [4.659, 8.39, 17.282], [9.069, 0.118, 22.934], [3.813, 2.516, 20.924], [6.507, 5.848, 17.682], [0.321, 5.044, 21.12], [2.07, 0.117, 22.934], [3.703, 10.195, 17.303], [5.566, 2.559, 22.879], [3.475, 4.242, 16.721], [7.164, 2.6, 18.785], [2.072, 5.366, 22.935], [3.82, 1.265, 22.508], [9.066, 2.559, 22.879], [3.82, 5.043, 21.12], [5.567, 7.809, 22.882], [9.07, 3.93, 21.408], [0.964, 6.933, 18.058], [7.32, 1.266, 22.506], [3.818, 10.292, 21.12], [0.395, 0.046, 18.073], [2.046, 1.351, 15.985], [5.569, 9.18, 21.409], [3.754, 0.538, 19.114], [7.315, 2.518, 20.923], [8.431, 0.917, 18.935], [7.309, 9.722, 18.471], [9.07, 5.368, 22.934], [7.025, 0.112, 16.692], [7.32, 5.045, 21.118], [1.714, 9.38, 15.332], [7.043, 0.718, 13.572], [6.824, 1.629, 15.419], [9.468, 7.091, 16.038], [6.199, 5.628, 15.656], [0.685, 6.919, 15.054], [8.533, 5.725, 17.428], [4.841, 1.73, 15.253], [6.633, 8.787, 13.769], [7.098, 6.021, 13.108], [4.281, 4.135, 14.55], [9.944, 8.889, 16.759]]}, "structure_after_r2SCAN": {"cell_angstrom": [10.5, 10.5, 28.0], "elements": "Si O O Si Si O O O O Si O O O Si O Si O Si O O O O Si O Si Si Si Si O O Si O O O Si Si Si Si O O O O Si O O O Si O O O O O O O O Si O O O O O O O O O Si O Si O Si O Si O O O Hf O O Hf O Hf Hf Hf O O Hf Hf O Hf O O O Hf O Hf O O O O O Hf Hf O O Hf O Hf O O O O O O Hf Hf O O Hf O O O O O Hf O Hf O O O Hf O Hf O O O Hf Hf O O Hf O O O O O Zr Zr O O O O Pm O Pm O", "tags": "01111010111010101101110001110011001101001000010100111111110111100010000121221121212121122221121111212221221111211112212212112222221221121211212111111111111", "positions_angstrom": [[6.169, 8.598, 8.446], [0.95, 10.111, 11.555], [9.702, 3.08, 9.802], [9.95, 9.961, 10.97], [8.637, 0.957, 13.144], [3.147, 6.063, 6.687], [4.222, 5.827, 12.474], [7.966, 6.501, 5.944], [4.732, 8.034, 9.286], [7.528, 5.781, 11.508], [8.882, 2.24, 12.205], [3.481, 0.656, 8.107], [9.155, 1.0, 14.703], [1.668, 5.991, 7.377], [8.845, 5.45, 14.872], [1.436, 3.488, 6.078], [2.851, 7.592, 11.034], [2.064, 8.086, 15.013], [7.749, 8.847, 8.638], [3.214, 10.617, 13.21], [4.964, 1.295, 10.119], [2.898, 7.758, 13.667], [9.06, 3.06, 6.424], [9.16, 4.525, 7.068], [2.323, 1.757, 8.295], [9.608, 3.446, 11.39], [7.322, 5.316, 14.413], [0.962, 3.146, 13.572], [2.502, 4.258, 5.065], [5.231, 5.897, 5.287], [8.715, 7.763, 9.418], [8.8, 4.826, 11.498], [0.892, 1.212, 8.816], [1.892, 6.64, 8.857], [3.396, 7.063, 9.6], [1.936, 0.613, 12.386], [6.396, 6.218, 6.431], [3.772, 7.472, 12.367], [6.425, 4.864, 7.368], [9.197, 1.808, 7.457], [6.794, 3.801, 14.142], [5.918, 7.503, 7.287], [6.14, 3.351, 6.791], [2.119, 2.193, 6.742], [5.834, 2.175, 7.861], [3.038, 2.896, 9.218], [3.899, 4.96, 5.714], [5.128, 8.254, 12.222], [10.445, 3.09, 5.483], [4.702, 3.563, 6.042], [6.28, 4.985, 10.9], [2.525, 1.567, 11.247], [0.536, 3.683, 12.076], [10.538, 2.551, 17.077], [4.002, 5.56, 9.819], [3.75, 2.296, 10.564], [4.316, 3.468, 11.507], [9.31, 0.522, 9.905], [7.493, 2.953, 5.909], [8.202, 8.144, 14.688], [7.797, 7.068, 10.565], [9.879, 8.529, 10.221], [0.95, 1.465, 13.381], [9.209, 6.753, 8.275], [0.376, 6.528, 6.457], [5.028, 0.92, 8.525], [8.971, 10.084, 12.299], [9.854, 1.72, 8.94], [5.696, 10.062, 8.025], [9.309, 6.097, 6.827], [1.32, 4.409, 7.438], [4.699, 4.99, 11.139], [7.375, 10.68, 21.007], [6.769, 8.237, 17.417], [2.121, 2.944, 22.772], [5.626, 4.316, 21.297], [6.229, 4.659, 18.838], [10.385, 3.438, 14.707], [3.877, 6.899, 22.4], [2.264, 4.604, 19.004], [2.125, 4.314, 21.299], [3.623, 0.473, 15.158], [9.124, 9.566, 21.3], [4.988, 9.388, 15.254], [5.628, 5.754, 22.823], [10.366, 1.995, 19.016], [2.631, 6.098, 17.76], [7.374, 8.154, 20.815], [0.377, 6.901, 22.4], [0.372, 8.153, 20.815], [9.125, 8.196, 22.773], [5.584, 1.808, 18.714], [0.476, 8.964, 18.648], [5.627, 0.504, 22.822], [2.077, 3.301, 17.188], [0.955, 4.974, 16.777], [5.431, 9.705, 19.072], [9.196, 3.754, 19.052], [2.122, 8.194, 22.775], [9.048, 9.242, 19.206], [2.124, 9.565, 21.301], [7.377, 6.901, 22.399], [3.87, 8.153, 20.816], [3.065, 7.686, 16.245], [0.375, 1.652, 22.397], [0.375, 10.679, 21.009], [9.619, 4.297, 16.428], [4.61, 6.829, 17.992], [2.288, 9.68, 19.266], [2.443, 3.627, 13.867], [0.371, 2.902, 20.813], [7.765, 3.218, 16.681], [2.209, 2.025, 18.751], [0.326, 0.551, 15.958], [4.743, 8.714, 17.186], [9.125, 0.504, 22.823], [3.868, 2.902, 20.814], [6.576, 6.17, 17.575], [0.377, 5.43, 21.01], [2.126, 0.503, 22.824], [3.781, 10.513, 17.191], [5.622, 2.946, 22.768], [3.531, 4.544, 16.558], [7.244, 2.929, 18.674], [2.128, 5.753, 22.824], [3.876, 1.652, 22.398], [9.122, 2.946, 22.769], [3.875, 5.429, 21.009], [5.623, 8.195, 22.771], [9.125, 4.316, 21.297], [1.052, 7.26, 17.998], [7.376, 1.652, 22.396], [3.874, 10.678, 21.01], [0.458, 0.381, 17.942], [2.142, 1.67, 15.904], [5.624, 9.566, 21.298], [3.82, 0.867, 19.002], [7.371, 2.905, 20.812], [8.506, 1.252, 18.861], [7.369, 10.048, 18.428], [9.126, 5.754, 22.823], [7.064, 0.426, 16.662], [7.376, 5.431, 21.007], [1.776, 9.706, 15.208], [7.034, 0.846, 13.471], [6.963, 1.872, 15.327], [9.458, 7.446, 15.879], [6.235, 5.843, 15.564], [0.708, 7.26, 14.937], [8.596, 6.056, 17.284], [4.95, 2.019, 15.159], [6.564, 9.048, 13.633], [7.142, 6.218, 13.032], [4.392, 4.261, 14.503], [10.015, 9.221, 16.606]]}, "notes_on_the_results": {"known_limit": "Where our DFT code holds a lanthanide's 4f shell in the core, it uses pslibrary's PAW files with an added f projector. That projector was set by agreement with VASP, so a repeat in VASP isn't wholly independent. "}, "run_times": ["melt and quench of 2 cells with the learned potential PET-MAD, 64 runs (155 atoms): 2,363 to 4,359 s each on 4 vCPUs (AMD EPYC, Intel Xeon).", "r²SCAN relaxation in our DFT code, 127 runs (155 atoms): 109 to 729 s each on 16 vCPUs (AMD EPYC, Intel Xeon).", "HSE06 single point in our DFT code, 4 runs (155 atoms): 402 to 594 s each on 16 vCPUs (AMD EPYC)."]}